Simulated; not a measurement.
{"series": "Exchange of hydroxide, oxide or water for HF, to give Si(IV) with 2 × fluoride, at a net charge of q", "what_changes": "the net charge q, by protons", "about": "These values are gathered from the members' own records, and the series may have further members that aren't given here. A pair of members is compared in the methods that have both. The methods disagree on it if two put it in opposite orders, each by more than any stated margin, and it's otherwise too close to tell if one is within that margin. Signs are counted likewise. A percentage is null where the mean size is within the margin. Agreement between methods doesn't show that they're right.", "quantities": [{"quantity": "log₁₀ K of exchange, with 12 outer waters", "methods_and_checks": ["Single points in def2-TZVPD and SMD water, with any CCSD(T) in a local approximation (DLPNO) and near its basis limit, on B3LYP-D4's structures and vibrations of the lowest forms that a learned potential proposed, at 25 °C. Any CCSD(T) has ωB97M-V's outer waters. All methods share their arrangements, which scatter by about 6 kJ/mol a solute, so small differences between members may be chance. We found too few measured constants of this sort to check it. As a rough guide, this is the check of our binding constants. Against 553 binding constants that were measured, or follow from measured constants, ωB97M-V's values with 12 outer waters were 2.5 powers of ten off on average (50% of their mean size), with a mean error of +1.8."], "members": [{"member": "q = 0", "note": "[SiF(OH)₃] + HF ⇌ [SiF₂(OH)₂(H₂O)].", "ωB97M-V": 0.4, "PBE0-D3(BJ)": -1.8, "r²SCAN-D4": -0.9}, {"member": "q = −1", "note": "[SiF(OH)₄]⁻ + HF ⇌ [SiF₂(OH)₃]⁻ + H₂O.", "ωB97M-V": 5.8, "PBE0-D3(BJ)": 5.6, "r²SCAN-D4": 4.9, "CCSD(T)": 5.8}, {"member": "q = −2", "note": "[SiO₂F(OH)]²⁻ + HF ⇌ [SiO₂F₂]²⁻ + H₂O.", "ωB97M-V": 6.0, "PBE0-D3(BJ)": 4.6, "r²SCAN-D4": 4.3, "CCSD(T)": 5.9}], "agreement": {"margin": 0.5, "all methods": {"on_each_member's_sign": {"agree": 2, "disagree": 0, "too_close_to_tell": 1}, "on_each_pair's_order": {"agree": 2, "disagree": 0, "too_close_to_tell": 1}}, "PBE0-D3(BJ) against ωB97M-V": {"on_each_member's_sign": {"agree": 2, "disagree": 0, "too_close_to_tell": 1}, "on_each_pair's_order": {"agree": 2, "disagree": 0, "too_close_to_tell": 1}, "mean_difference": -1.27, "mean_absolute_difference_as_percent_of_the_mean_size": 31.1, "mean_absolute_difference_in_changes_between_members_as_percent_of_their_mean_size": 35.7}, "r²SCAN-D4 against ωB97M-V": {"on_each_member's_sign": {"agree": 2, "disagree": 0, "too_close_to_tell": 1}, "on_each_pair's_order": {"agree": 2, "disagree": 0, "too_close_to_tell": 1}, "mean_difference": -1.3, "mean_absolute_difference_as_percent_of_the_mean_size": 32.0, "mean_absolute_difference_in_changes_between_members_as_percent_of_their_mean_size": 14.3}, "CCSD(T) against ωB97M-V": {"on_each_member's_sign": {"agree": 2, "disagree": 0}, "on_each_pair's_order": {"agree": 0, "disagree": 0, "too_close_to_tell": 1}, "mean_difference": -0.05, "mean_absolute_difference_as_percent_of_the_mean_size": 0.8, "mean_absolute_difference_in_changes_between_members_as_percent_of_their_mean_size": null}}}, {"quantity": "log₁₀ K of exchange, with no outer waters", "methods_and_checks": ["Single points in def2-TZVPD and SMD water, with any CCSD(T) in a local approximation (DLPNO) and near its basis limit, on B3LYP-D4's structures and vibrations of the lowest forms that a learned potential proposed, at 25 °C. Each species' form was chosen by ωB97M-V, allowing for outer waters, and so needn't be its lowest without them, or in another method. We found too few measured constants of this sort to check it. As a rough guide, this is the check of our binding constants. Against 553 binding constants that were measured, or follow from measured constants, ωB97M-V's values with no outer waters were 9.3 powers of ten off on average (185% of their mean size), with a mean error of +9.3."], "members": [{"member": "q = 0", "note": "[SiF(OH)₃] + HF ⇌ [SiF₂(OH)₂] + H₂O.", "ωB97M-V": 4.7, "PBE0-D3(BJ)": 4.6, "r²SCAN-D4": 5.2, "LC-ωPBE-D3(BJ)": 4.5, "CCSD(T)": 5.0}, {"member": "q = −1", "note": "[SiF(OH)₄]⁻ + HF ⇌ [SiF₂(OH)₃]⁻ + H₂O.", "ωB97M-V": 11.4, "PBE0-D3(BJ)": 11.3, "r²SCAN-D4": 11.8, "LC-ωPBE-D3(BJ)": 11.4, "CCSD(T)": 11.4}, {"member": "q = −2", "note": "[SiO₂F(OH)]²⁻ + HF ⇌ [SiO₂F₂]²⁻ + H₂O.", "ωB97M-V": 9.3, "PBE0-D3(BJ)": 9.2, "r²SCAN-D4": 9.6, "LC-ωPBE-D3(BJ)": 9.2, "CCSD(T)": 9.2}], "agreement": {"margin": 0.5, "all methods": {"on_each_member's_sign": {"agree": 3, "disagree": 0}, "on_each_pair's_order": {"agree": 3, "disagree": 0}}, "PBE0-D3(BJ) against ωB97M-V": {"on_each_member's_sign": {"agree": 3, "disagree": 0}, "on_each_pair's_order": {"agree": 3, "disagree": 0}, "mean_difference": -0.1, "mean_absolute_difference_as_percent_of_the_mean_size": 1.2, "mean_absolute_difference_in_changes_between_members_as_percent_of_their_mean_size": 0.0}, "r²SCAN-D4 against ωB97M-V": {"on_each_member's_sign": {"agree": 3, "disagree": 0}, "on_each_pair's_order": {"agree": 3, "disagree": 0}, "mean_difference": 0.4, "mean_absolute_difference_as_percent_of_the_mean_size": 4.7, "mean_absolute_difference_in_changes_between_members_as_percent_of_their_mean_size": 3.0}, "LC-ωPBE-D3(BJ) against ωB97M-V": {"on_each_member's_sign": {"agree": 3, "disagree": 0}, "on_each_pair's_order": {"agree": 3, "disagree": 0}, "mean_difference": -0.1, "mean_absolute_difference_as_percent_of_the_mean_size": 1.2, "mean_absolute_difference_in_changes_between_members_as_percent_of_their_mean_size": 3.0}, "CCSD(T) against ωB97M-V": {"on_each_member's_sign": {"agree": 3, "disagree": 0}, "on_each_pair's_order": {"agree": 3, "disagree": 0}, "mean_difference": 0.0667, "mean_absolute_difference_as_percent_of_the_mean_size": 1.6, "mean_absolute_difference_in_changes_between_members_as_percent_of_their_mean_size": 6.0}}}, {"quantity": "the product's shortest bond from the centre to that ligand, in Å", "methods_and_checks": ["B3LYP-D4 in C-PCM water, with no outer waters. Each species' form was chosen by ωB97M-V, allowing for outer waters, and so needn't be its lowest without them, or in another method."], "members": [{"member": "q = 0", "note": "In [SiF₂(OH)₂].", "B3LYP-D4": 1.599}, {"member": "q = −1", "note": "In [SiF₂(OH)₃]⁻.", "B3LYP-D4": 1.698}, {"member": "q = −2", "note": "In [SiO₂F₂]²⁻.", "B3LYP-D4": 1.671}]}]}